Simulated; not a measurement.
{"formula": "TaCo2B", "space_group": "P2_1/c", "property": "surface energy and work function", "of": {"face": "(0 1 1)", "termination": "Co, with B at 0.28 Å beneath it as cut"}, "method": {"name": "r²SCAN on a slab", "program": "dft", "known_error": "In our r²SCAN tests on four faces of Fe and Ni, work functions were 0.25 to 1.0 eV too low, and Fe's mean surface energy matched measurement; other magnets' are untested."}, "notes": ["The slab was started in the crystal's magnetic order, and no other was tried at the face.", "The surface stress is rough: in our test on one face of a metal, it went from 0.8 to 1.9 N/m with the mesh and the thickness.", "The moments are sizes, for each element's outermost atoms, however deep those lie. Each is within a sphere whose radius is about 0.4 of its atom's shortest bond, so a change in that bond at the face changes the value by that alone.", "The cut breaks 25.2 Ta–Co (2.60 to 2.91 Å), 20.2 Co–Co (2.33 to 2.80 Å), 15.1 Co–B (2.08 to 2.41 Å), 5.0 Ta–B (2.43 Å) and 5.0 Ta–Ta (3.12 Å) bonds per nm², for the two new faces together.", "The slab is bare and stoichiometric. A learned potential (PET-OMat) chose its cut and starting positions, from which r²SCAN relaxed it. A reconstruction may have been missed, and no other thickness was tried.", "The values leave out spin–orbit coupling.", "The remaining notes are on the crystal's structure and ground state.", "r²SCAN puts the magnetic metals Cr, Fe and Co too low in energy beside many of their compounds, so one that has been made can seem unstable, most of all where that element is among its competing phases.", "r²SCAN can give a metal moments that are too large, or that the real one lacks, and can choose the wrong order."], "values": {"surface_energy_J_per_m2": 3.0, "work_function_eV": 4.68, "tensile_surface_stress_averaged_over_directions_N_per_m": 2.6, "outer_atoms_move_out_from_slab_middle_A": {"Co": -0.12}, "moment_within_spheres_of_topmost_atoms_μB": {"Co": 1.51}, "their_moment_within_spheres_in_the_crystal_μB": {"Co": 1.18}}, "structure": {"cell": {"a": 4.576, "b": 6.387, "c": 6.232, "beta": 110.31}, "sites": [["Ta", "4e", 0.1165, 0.2328, 0.0286], ["Co", "4e", 0.2843, 0.556, 0.8464], ["Co", "4e", 0.3038, 0.5555, 0.3009], ["B", "4e", 0.4505, 0.7247, 0.6145]], "relaxed_in": "r²SCAN", "starting_structure": "a calculated one from the Materials Cloud three-dimensional crystals database, as copied in the data set Massive Atomic Diversity", "slab": {"atoms": 96, "thickness_A": 12.9, "surface_cell": {"a": 8.94, "b": 9.15, "gamma": 104.1}}}, "ground_state": {"method": "r²SCAN", "program": "dft", "energy_above_hull_meV_per_atom": 27, "magnetic_order": "antiferromagnetic"}, "notes_on_the_results": {"notes": ["Another cut of this face gives 3.02 J/m²."]}, "run_times": {"this_property": ["The learned potential PET-OMat, first guess at the structure, which DFT may not use (32 atoms): 9 s on 4 vCPUs (AMD EPYC).", "The learned potential PET-OMat, screening and relaxations of candidate slabs, 3 runs (at most 96 atoms): from 53 s (1 face) to 3.0 min (8 faces) on 16 vCPUs (AMD EPYC), summing to 5.0 min.", "r²SCAN relaxation in a fixed cell, 5 runs (spin-polarised, cell with vacuum): from 2.8 min (64 atoms, 25 k-points, 6 steps) to 5.0 min (96 atoms, 20 k-points, 7 steps) on 16 vCPUs (AMD EPYC), summing to 20 min.", "r²SCAN single point, 8 runs (spin-polarised): from 2.3 min (32 atoms, 588 k-points) to 9.3 min (96 atoms, 42 k-points, cell with vacuum) on 16 vCPUs (AMD EPYC), summing to 32 min.", "Together these used 15 vCPU-hours.", "These runs were for 5 cuts of its faces together."]}}